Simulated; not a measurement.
{"formula": "ZnAl2S4", "space_group": "Fd-3m", "property": "Seebeck coefficient against doping and temperature", "of": {"carriers": "electrons"}, "method": {"name": "Boltzmann equation at a constant relaxation time, on HSE06's bands with spin–orbit coupling, as our own script fitted them to its levels and r²SCAN's", "program": "The DFT code and BoltzTraP2 26.3.1"}, "notes": ["BoltzTraP2 interpolated the bands from 137 k-points that symmetry leaves distinct, and misses further points near the edges by about 1 meV.", "Each mass is that of one parabolic band with as many electrons and the same conductivity or Seebeck coefficient.", "While one sign of carrier conducts, the coefficient depends on how the relaxation time changes with energy, and not on its length. The second set of values has scattering in proportion to the density of states, which in doped crystals missed measurements by more, nearly always falling short, and sometimes had the wrong sign.", "The highest power factor is sought among the dopings of 10¹⁷ to 10²¹ per cm³ that give the coefficient the carriers' own sign, and leave the Fermi level within 0.5 eV of the gap.", "Doping only moves the Fermi level in the static crystal's bands, which is crude at 10²¹ per cm³. Phonon drag and polarons are left out, and whether the crystal can be so doped or so heated isn't calculated.", "The remaining notes are on the crystal's structure and ground state.", "The gap in r²SCAN is typically 20 to 30% too narrow, by our tests."], "caution": "Some of these results are doubtful; see the notes after them.", "structure": {"origin_choice": 2, "cell": {"a": 10.017}, "sites": [["Zn", "8a", 0.125, 0.125, 0.125], ["Al", "16d", 0.5, 0.5, 0.5], ["S", "32e", 0.2593, 0.2593, 0.2593]], "relaxed_in": "r²SCAN", "starting_structure": "a measured one from the Crystallography Open Database"}, "values": {"net_doping_per_cm3": [1e+18, 1e+19, 1e+20, 1e+21], "seebeck_coefficient_microvolt_per_K": {"300 K": [-470, -277, -110, -33], "600 K": [-566, -369, -184, -63], "900 K": [-624, -427, -236, -91]}, "seebeck_coefficient_with_scattering_by_density_of_states_microvolt_per_K": {"300 K": [-395, -212, -75, -17], "600 K": [-505, -310, -135, -34], "900 K": [-563, -366, -180, -52]}, "conductivity_over_relaxation_time_1e18_per_ohm_m_s": {"300 K": [0.067, 0.67, 6.6, 59], "600 K": [0.065, 0.65, 6.4, 59], "900 K": [0.063, 0.63, 6.3, 59]}, "fermi_level_above_the_conduction_band_bottom_eV": {"300 K": [-0.07, 0.0, 0.09, 0.39], "600 K": [-0.2, -0.08, 0.07, 0.38], "900 K": [-0.35, -0.17, 0.03, 0.37]}, "conductivity_mass_in_electron_masses": {"300 K": [0.42, 0.42, 0.43, 0.47], "600 K": [0.43, 0.43, 0.44, 0.48], "900 K": [0.44, 0.44, 0.45, 0.48]}, "seebeck_mass_in_electron_masses": {"300 K": [0.83, 0.84, 0.87, 1.1], "600 K": [0.88, 0.88, 0.9, 1.1], "900 K": [0.92, 0.92, 0.94, 1.1]}, "highest_power_factor_over_relaxation_time_1e10_W_per_m_K2_s": {"300 K": 8.1, "600 K": 24, "900 K": 49}, "doping_at_that_power_factor_per_cm3": {"300 K": 7e+19, "600 K": 3e+20, "900 K": 8e+20}, "seebeck_coefficient_at_that_power_factor_microvolt_per_K": {"300 K": -129, "600 K": -114, "900 K": -100}, "gap_of_these_bands_eV": 3.42}, "ground_state": {"method": "r²SCAN", "program": "dft", "energy_above_hull_meV_per_atom": 0, "magnetic_order": "none"}, "notes_on_the_results": {"notes": ["The bands are r²SCAN's, corrected by a fit to HSE06's own levels at 49 k-points. Near the edges the fit misses a point that is left out of it by about 1 meV, on average.", "The bands have a gap of 3.42 eV, against a gap of 2.90 eV in r²SCAN with spin–orbit coupling.", "Within 0.3 eV of their bottom, the conduction bands have minima at Γ (one valley), at Γ (one valley, shared by 2 bands, 0.02 eV higher) and at Γ (one valley, 0.29 eV higher)."], "on_the_method": {"known_error": "In our only tests with gaps over 1 eV in r²SCAN, on three oxides and TiCoSb, whose gaps reach 2.2 eV, it fell short of all 14 measured coefficients, typically by a third."}}, "run_times": {"this_property": ["r²SCAN+SOC single point with band energies, 3 runs (14 atoms, 4×4×4 k-mesh): from 15 s (bands at 16 k-points) to 24 s (bands at 65 k-points) on 16 vCPUs (AMD EPYC), summing to 62 s.", "r²SCAN+SOC single point with band energies (14 atoms, 4×4×4 k-mesh, bands at 3 k-points): 12 s on 4 vCPUs (AMD EPYC).", "Gaussian-process model of a hybrid's correction to the bands, 3 runs: 1 to 2 s each on 4 vCPUs (AMD EPYC), summing to 4 s.", "HSE06+SOC single point with band energies, 2 runs (14 atoms, 16 k-points, light settings): 1.8 min (bands at 20 k-points) and 2.7 min (bands at 26 k-points) on 16 vCPUs (AMD EPYC).", "BoltzTraP2, band interpolation and Boltzmann transport (14 atoms, 16 bands, 137 irreducible k-points): 6 s on 4 vCPUs (AMD EPYC).", "BoltzTraP2, band interpolation and search for valleys (14 atoms, 16 bands, 137 irreducible k-points): 3 s on 4 vCPUs (AMD EPYC).", "Together these used 90 vCPU-minutes."]}}